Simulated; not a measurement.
{"formula": "CuPd3O6", "space_group": "Cmmm", "property": "plasma frequency and Fermi velocity", "method": {"name": "r²SCAN+U (U = 3 eV on Cu)", "program": "The DFT code and BoltzTraP2 26.3.1", "known_error": "In our tests on 28 metals, its plasma frequencies missed the measured ones by 13% in the median and were mostly too high, most of all in the magnets Fe and FeSn, at 1.7 and 2.6 times the measured."}, "notes": ["BoltzTraP2 interpolated the bands from 463 irreducible k-points. The sums over the Fermi surface are at 300 K, without spin–orbit coupling. The plasma frequency is Drude's, unscreened. All electrons are taken to have one mean free path λ, which isn't calculated. Correlations that make electrons heavier are left out.", "These figures depend on the U, and this method can leave a real Mott insulator metallic.", "These are the figures of the magnetic order that is given, and can change much with that order.", "The remaining notes are on the crystal's structure and ground state.", "r²SCAN+U can choose the wrong magnetic order, or give one to a crystal that really has none."], "caution": "Some of these results are doubtful; see the notes after them.", "structure": {"cell": {"a": 7.168, "b": 9.886, "c": 3.086}, "sites": [["Cu", "2a", 0, 0, 0], ["Pd", "2b", 0.5, 0, 0], ["Pd", "4f", 0.25, 0.25, 0.5], ["O", "4j", 0, 0.1446, 0.5], ["O", "8p", 0.2047, 0.3721, 0]], "relaxed_in": "r²SCAN+U (U = 3 eV on Cu)", "starting_structure": "a calculated one from the Open Quantum Materials Database"}, "values": {"plasma_frequency_eV": 0.29, "rms_fermi_velocity_1e5_m_per_s": 1.29, "resistivity_times_mean_free_path_1e-16_ohm_m2": 819, "lowest_plasma_frequency_eV": 0.23, "highest_plasma_frequency_eV": 0.35, "resistivity_times_mean_free_path_along_best_axis_1e-16_ohm_m2": 554, "resistivity_times_mean_free_path_along_worst_axis_1e-16_ohm_m2": null}, "ground_state": {"method": "r²SCAN+U", "program": "dft", "energy_above_hull_meV_per_atom": 0, "magnetic_order": "antiferromagnetic"}, "notes_on_the_results": {"notes": ["The plasma frequency is 0.35 eV along c, 0.27 along a and 0.23 along b, with a root mean square of 0.29. On their own k-mesh, these sums have 0.021 states per eV and atom at the Fermi level.", "The resistivity times λ is 554 × 10⁻¹⁶ Ω m² along c, 934 along a and 1300 along b, with a harmonic mean of 819. A product of over 999 isn't given as a value, since it is only rough, and the k-mesh's noise can make it far too low.", "In this method it has few carriers, whose number rests on a slight overlap of the bands, so these figures are only rough.", "The remaining notes are on the crystal's structure and ground state.", "The crystal comes out as a metal with its U, which suits insulators: a U favours moments, and an order of charges or orbitals that would open a gap can be missed."]}, "run_times": {"this_property": ["r²SCAN+U single point with band energies, 5 runs (20 atoms, 384 k-points, spin-polarised): from 30 s (bands at 72 k-points) to 94 s (bands at 463 k-points) on 16 vCPUs (AMD EPYC), summing to 5.3 min.", "BoltzTraP2, band interpolation and Boltzmann transport, 3 runs (20 atoms, 6 bands): from 3 s (72 irreducible k-points) to 4 s (463 irreducible k-points) on 4 vCPUs (AMD EPYC), summing to 10 s.", "Together these used 86 vCPU-minutes."]}}